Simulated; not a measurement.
{"formula": "NdAlO3", "space_group": "R-3c", "property": "lattice thermal conductivity", "of": {"temperature_K": 300}, "method": {"name": "the phonons' Boltzmann equation with three-phonon, four-phonon and isotope scattering, and wave-like tunnelling between branches, on forces from r²SCAN", "program": "Our DFT code, phono3py 4.13 and FourPhonon 1.3, with our own scripts for the force constants", "known_error": "In our test of r²SCAN near 300 K on 44 crystals that are bonded in three dimensions, it lay typically 13% above single crystals' measured values and 50% above polycrystals', and one in ten was off by a factor of 2."}, "notes": ["The crystal is taken as perfectly ordered, and any mixing of its elements on one kind of site, as in a solid solution, would usually lower the conductivity, and greatly if their masses differ widely.", "The conductivity is a mean over directions, for the perfect lattice as it is at 0 K, whether or not that survives to this temperature.", "The force constants were fitted to the forces in 96 randomly displaced supercells, with Born charges found by perturbation theory in our DFT code with r²SCAN.", "The strongest bonds set the cubic forces' share, which says little of a loosely held atom.", "The carriers' medians are weighted by the heat that each mode carries, and that of the free path needn't be the product of the other two. These medians follow whichever modes still carry the heat, so more scattering can raise them.", "Branches are counted from the lowest at each wavevector.", "The phonons' mesh has 1,215 wavevectors, and a listed mode's share of the heat is that of all its equivalent wavevectors together. The modes nearest Γ also stand for the longer waves that the mesh misses, so their shares, and those of the lowest frequencies, depend on the mesh.", "Tunnelling between branches is in the conductivity, and is left out of the shares of the heat and of the medians.", "The grains' walls are taken to scatter every phonon. The values by axis within one grain have the bulk crystal's tunnelling.", "The 4f levels of Nd, which scatter phonons and hold heat in a real crystal, are left out.", "Wavevectors q are in the reciprocal axes of the conventional cell.", "Our tests of these vibrations against measurement had no crystal with a partly filled 4f shell in the core.", "The remaining notes are on the crystal's structure and ground state.", "Nd is calculated as trivalent, with its 4f electrons held in the core, so their moment and levels are left out. Its PAW file is pslibrary's, regenerated with an added f projector that was set by agreement with VASP.", "The gap in r²SCAN is usually too narrow, but the 4f levels that are left out, above all Pr's and Tb's, can really lie inside a wide gap, and make the real one narrower still."], "values": {"conductivity_W_per_m_K": 7.8, "conductivity_by_axis_W_per_m_K": {"a": 6.7, "b": 6.7, "c": 9.9}, "isotopically_pure_conductivity_W_per_m_K": 7.8, "conductivity_in_100_nm_grains_W_per_m_K": 6.2, "conductivity_by_axis_within_one_100_nm_grain_W_per_m_K": {"a": 5.4, "b": 5.4, "c": 7.8}, "frequency_below_which_heat_is_carried_in_100_nm_grains_cm-1": {"50%": 233, "90%": 507}, "percent_of_heat_by_the_lowest_three_branches_in_100_nm_grains": 38, "lattice_thermal_diffusivity_mm2_per_s": 2.7, "isochoric_heat_capacity_MJ_per_m3_K": 2.88, "heat_carriers": {"median_free_path_nm": 4.9, "median_speed_km_per_s": 3.4, "median_lifetime_ps": 2.1, "percent_of_heat_capacity_that_carries_half_the_heat": 4.0}, "frequency_below_which_heat_is_carried_cm-1": {"50%": 111, "90%": 485}, "percent_of_heat_by_frequency_cm-1": {"0 to 100": 49, "100 to 200": 8, "200 to 300": 11, "300 to 400": 13, "400 to 500": 11, "500 to 600": 6, "over 600": 3}, "percent_of_heat_by_branch": {"1": 17, "2": 21, "3": 13, "4": 2, "5": 1, "6": 1, "7 to 30": 45}, "modes_that_carry_the_most_heat": [{"branch": 1, "at": "q = (1/9, 0, 0)", "equivalent_wavevectors": 6, "frequency_cm-1": 33, "speed_km_per_s": 4.2, "lifetime_ps": 32, "percent_of_heat": 3.1}, {"branch": 2, "at": "q = (1/9, 0, 0)", "equivalent_wavevectors": 6, "frequency_cm-1": 33, "speed_km_per_s": 4.1, "lifetime_ps": 30, "percent_of_heat": 2.9}, {"branch": 3, "at": "q = (0, 0, 1/5)", "equivalent_wavevectors": 2, "frequency_cm-1": 40, "speed_km_per_s": 7.6, "lifetime_ps": 42, "percent_of_heat": 2.8}, {"branch": 3, "at": "q = (1/9, 0, 1/5)", "equivalent_wavevectors": 6, "frequency_cm-1": 70, "speed_km_per_s": 6.7, "lifetime_ps": 11, "percent_of_heat": 2.2}, {"branch": 2, "at": "q = (0, 1/9, 1/5)", "equivalent_wavevectors": 6, "frequency_cm-1": 43, "speed_km_per_s": 4.3, "lifetime_ps": 26, "percent_of_heat": 2.2}, {"branch": 2, "at": "q = (1/9, 0, 1/5)", "equivalent_wavevectors": 6, "frequency_cm-1": 40, "speed_km_per_s": 4.0, "lifetime_ps": 29, "percent_of_heat": 2.1}, {"branch": 1, "at": "q = (1/9, 1/9, 1/5)", "equivalent_wavevectors": 12, "frequency_cm-1": 56, "speed_km_per_s": 3.7, "lifetime_ps": 16, "percent_of_heat": 1.6}, {"branch": 3, "at": "q = (1/9, 0, 0)", "equivalent_wavevectors": 6, "frequency_cm-1": 56, "speed_km_per_s": 6.2, "lifetime_ps": 6.6, "percent_of_heat": 1.4}], "heat_capacity_weighted_anharmonic_linewidth_percent_of_frequency": 2.3, "cubic_forces_at_classical_thermal_displacements_percent_of_harmonic": 12, "four_phonon_percent_of_heat_carrying_phonons_scattering": 11, "tunnelling_percent_of_conductivity": 8}, "measured": ["The measured thermal conductivity of the lattice is 7.5 W/(m K), at room temperature, on a twinned crystal (Morelli, Journal of Materials Research, 1992).", "Defects scatter too, so a real sample's value tends to lie below a perfect crystal's.", "Measured: thermal conductivity 7.5 W/(m K) (295 K)."], "structure": {"cell": {"a": 5.335, "c": 12.914}, "sites": [["Nd", "6a", 0, 0, 0.25], ["Al", "6b", 0, 0, 0], ["O", "18e", 0.4514, 0, 0.25]], "relaxed_in": "r²SCAN", "starting_structure": "a calculated one from the Materials Project"}, "ground_state": {"method": "r²SCAN", "program": "our DFT code", "energy_above_hull_meV_per_atom": 0, "magnetic_order_without_4f_moments": "none"}, "notes_on_the_results": {"notes": ["The conductivity would be 13% higher without four-phonon scattering, and 2% lower in the relaxation-time approximation.", "Our own correction for the longest sound waves, which phono3py's mesh samples poorly, gives 8% of the conductivity.", "Tunnelling isn't calculated again for the mean values without four-phonon scattering, with one isotope of each element and in grains, but is held at 0.60 W/(m K).", "By the fitted force constants, the lowest optical mode at Γ is 56 cm⁻¹, with 84% of its kinetic energy on O and 16% on Nd; and the lowest mode of the waves that double the cell, at q = (0, 1/2, 1), is 78 cm⁻¹, with 83% of its kinetic energy on Nd and 17% on O.", "A separate calculation of its harmonic spectrum, by frozen waves, found no imaginary mode at its own wavevectors."]}, "run_times": {"this_property": ["Drawing of randomly displaced supercells: 2 s on 4 vCPUs (Intel Xeon).", "Our DFT code, r²SCAN single point, 98 runs: from 9 s (30 atoms, 9 k-points) to 27 s (50 atoms, 9 k-points) on 4 vCPUs (AMD EPYC), summing to 31 min.", "Our DFT code, r²SCAN single point, 2 runs (50 atoms, 16 k-points): 11 to 14 s each on 16 vCPUs (AMD EPYC).", "Our DFT code, r²SCAN DFPT permittivity and Born charges with their ground state (10 atoms, 108 k-points, 144-point k-mesh for the field's response in a reduced basis, 768-point k-mesh for the sum of the electric susceptibility): 2.4 min on 4 vCPUs (AMD EPYC).", "phono3py and FourPhonon, phonon Boltzmann transport with three-phonon scattering and randomly sampled four-phonon processes, after a fit of force constants to given forces (10 atoms, 1,215 three-phonon q-points): 12 min on 16 vCPUs (AMD EPYC).", "Together these used 5.5 vCPU-hours."]}}